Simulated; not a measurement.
{"formula": "LaRh6In5", "space_group": "Cmmm", "property": "relaxed structure and formation energy", "method": {"name": "r²SCAN", "program": "dft", "known_error": "On alloys and other crystals with few anions or none in our tests, it missed measured formation enthalpies by 0.05 eV per atom and volumes by 1.5% on average. Its competing phases and elements may have used any of our builds. Put on one zero, their energies agreed within 0.13 meV per atom in nine of ten, but about one magnetic run in fifty ended in another state."}, "notes": ["A learned potential took the relaxation's first steps, and DFT finished it. No distortion of lower symmetry was looked for, except any that an order of spins or orbitals brings, so the crystal may be unstable against one.", "The hull is built from a list of measured and predicted phases of these elements, in the same method. Most of those were relaxed by a learned potential and then loosely by DFT, which in a few left the potential's cell as it was.", "In our tests the cohesive energies of 22 transition metals missed by 0.4 eV per atom on average, and a compound carries its elements' errors in proportion.", "The states at the Fermi level are averaged over about 0.1 eV.", "A label such as Rh1 counts that element's sites, in the structure's order.", "The formation energy is relative to double hcp La, fcc Rh and tetragonal In.", "Our list of phases has no other structure of this formula, so none was compared."], "structure": {"cell": {"a": 4.535, "b": 13.657, "c": 6.77}, "sites": [["La", "2a", 0, 0, 0], ["Rh", "4l", 0, 0.5, 0.269], ["Rh", "8n", 0, 0.1713, 0.2606], ["In", "2d", 0, 0, 0.5], ["In", "4i", 0, 0.3289, 0], ["In", "4j", 0, 0.334, 0.5]], "relaxed_in": "r²SCAN", "before_relaxation": {"source": "a calculated one from the Alexandria database", "space_group": "Cmmm", "cell": {"a": 4.588, "b": 13.784, "c": 6.796}, "sites": [["La", "2a", 0, 0, 0], ["Rh", "4l", 0, 0.5, 0.2682], ["Rh", "8n", 0, 0.1716, 0.2588], ["In", "2d", 0, 0, 0.5], ["In", "4i", 0, 0.3306, 0], ["In", "4j", 0, 0.3342, 0.5]]}}, "values": {"formation_energy_eV_per_atom": -0.551, "energy_above_hull_meV_per_atom": 40, "cohesive_energy_eV_per_atom": 4.6, "band_gap_eV": 0.0, "states_at_fermi_level_per_eV_per_atom": 0.33, "unenhanced_sommerfeld_coefficient_mJ_per_K2_per_mol_of_atoms": 0.77, "density_g_per_cm3": 10.54, "volume_Å3_per_atom": 17.47, "magnetic_order": "none", "dimensions_of_bonding": 3, "is_polar": false, "nearest_neighbours_Å": {"Rh–In": 2.75, "La–Rh": 2.91}, "neighbours": {"La": "8 Rh (4 at 2.91 and 4 at 2.93 Å) and 6 In (4 at 3.26 and 2 at 3.38 Å)", "Rh1": "6 In (4 at 2.75 and 2 at 2.96 Å), 2 La at 2.91 Å and 5 Rh (1 at 3.13 and 4 at 3.26 Å)", "Rh2": "7 In at 2.75 to 2.87 Å, 1 La at 2.93 Å and 5 Rh (2 at 3.12, 1 at 3.24 and 2 at 3.26 Å)", "In1": "8 Rh (4 at 2.75 and 4 at 2.85 Å), 4 In at 3.21 Å and 2 La at 3.38 Å", "In2": "8 Rh (2 at 2.78, 4 at 2.87 and 2 at 2.96 Å), 2 In at 3.13 Å and 2 La at 3.26 Å", "In3": "8 Rh (4 at 2.75 and 4 at 2.79 Å) and 4 In (2 at 3.21 and 2 at 3.23 Å)"}, "lowest_mixture_of_other_formulas": [{"formula": "RhIn", "space_group": "Pm-3m", "share_of_atoms": 0.5, "formation_energy_eV_per_atom": -0.515, "structure_is_from": "the Materials Project"}, {"formula": "LaRh3In2", "space_group": "P6/mmm", "share_of_atoms": 0.5, "formation_energy_eV_per_atom": -0.666, "structure_is_by_analogy": true}], "energy_above_that_mixture_meV_per_atom": 40}, "notes_on_the_results": {"notes": ["The relaxed crystal is itself among the listed phases, one from Alexandria.", "No lower state came from starting with parallel spins."]}, "run_times": {"relaxation_and_ground_state": ["The learned potential PET-MAD, first guess at the structure, which DFT may not use (12 atoms): 11 s on 4 vCPUs (Intel Xeon).", "r²SCAN single point, 4 runs (12 atoms): from 13 s (48 k-points, spin-polarised) to 20 s (160 k-points, spin-polarised, light settings) on 4 vCPUs (AMD EPYC), summing to 70 s.", "r²SCAN single point (12 atoms, 432 k-points): 10 s on 16 vCPUs (AMD EPYC).", "r²SCAN relaxation (12 atoms, 192 k-points, 5 steps): 10 s on 16 vCPUs (AMD EPYC).", "r²SCAN single point with band energies (12 atoms, 192 k-points, bands at 188 k-points): 14 s on 16 vCPUs (AMD EPYC).", "Together these used 14 vCPU-minutes."]}}